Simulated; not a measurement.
{"material": "amorphous SiO₂/largely crystalline HfO₂ with an oxide layer of 50% Ce and 50% Sn", "family": "dipole layers between amorphous silica and largely crystalline hafnia", "design": {"dopant": "Sn", "codopant": "Ce", "share": 50}, "added_cations_1e14_per_cm2": {"Ce": 3.63, "Sn": 3.63}, "method": "Learned potentials made this structure. NEP89 quenched the two films, and PET-MAD relaxed them, and then, with every mass set to 25 u, melted the middle of the stack at 5000 K, held it at 3200 K for 4.5 ps, cooled it to 1400 K in 9 ps and then to 100 K, and relaxed it. r²SCAN at 500 eV (PAW, Γ point, dipole correction) then relaxed it for up to 12 steps, towards 0.12 eV/Å. Atoms tagged 0 stayed where the potentials put them, and those tagged 2 moved as one body. The undoped stacks' and crystalline oxides' values were calculated beforehand in the DFT code, with the same PAW files. A threshold shift is the vacuum step of a blank, which is the same stack with a layer of HfO₂, less this stack's.", "check_against_measurements": "This method missed its check: for six elements, differences between mean shifts were 0.32 V off, where 0.25 was allowed and predicting no change gives 0.44. That supports a large change's direction, and not its size. The other quantities are unchecked. No measured shift was compared for Ce. No measured shift was compared for Sn.", "limits": "There is no silicon channel, gate metal or fixed charge, and the layer was put at the interface by hand. The potentials have no explicit long-range electrostatics. PET-MAD's energies favour large dipoles more than r²SCAN's do, so it probably exaggerates differences between layers. The slab's free faces can set its gap. The melt's height is fixed by an assumed volume for each oxide, which the added thickness mostly repeats.", "note": "This is one small glass. Its step scatters from glass to glass by 0.6 to 1.2 V, depending on the layer, so only the mean of many is a prediction. A state's shares are as the DFT code divides it among the atoms, and another division would give other shares.", "zero_of_the_shifts": "The blank only adds HfO₂ to HfO₂, which should shift nothing, yet its vacuum step lies 0.26 ± 0.05 V from that of the stack with no layer, for an unknown cause. So the zero of these shifts is unsure by about that much, and those from the blank were mostly more negative than the measured ones.", "threshold_shift_of_all_cells_V": {"mean": -0.331, "standard_error": 0.055, "cells": 119, "mean_from_the_stack_with_no_layer": -0.073}, "r2SCAN": {"vacuum_step_hafnia_less_silica_eV": -0.748, "slab_gap_eV": 0.545, "highest_filled_state_shares": {"O": 0.95, "Si": 0.0, "Hf": 0.04, "Sn": 0.0, "Ce": 0.0}, "lowest_empty_state_shares": {"O": 0.03, "Si": 0.0, "Hf": 0.0, "Sn": 0.0, "Ce": 0.97}, "threshold_shift_V": -1.179, "largest_force_left_eV_per_angstrom": 0.044, "dopants": {"Ce": {"effective_coordination_number": 4.14, "oxygen_bond_angstrom": 2.168, "share_of_its_oxygens_on_Si": 0.56, "share_of_its_oxygens_on_Hf": 0.33}, "Sn": {"effective_coordination_number": 5.54, "oxygen_bond_angstrom": 2.059, "share_of_its_oxygens_on_Si": 0.3, "share_of_its_oxygens_on_Hf": 0.6}}, "Si_O_Si_bridges": 41, "oxygens_on_one_Si": 14, "O_O_bonds": 0}, "structure_from_the_learned_potentials": {"cell_angstrom": [10.5, 10.5, 29.0], "elements": "O O O O Si O O Si Si Si O O Si O O O O Si Si O O O O O Si Si O Si O O O O O Si Si Si O Si Si Si Si O O O O O O Si O O O O O O O O O O Si Si Si O O Si O O Si O O O Si O O O O O Hf O O Hf O O O O Hf O O O O O O O Hf O Hf O Hf O O Hf O O Hf Hf Hf Hf O Hf Hf O O Hf O O Hf O O O O O O Hf Hf O Hf O O O O O Hf Hf Hf O O Hf O Hf O O Hf O O O Sn Sn Ce Ce O O O O O O O O O Sn Ce O Sn O O O O O Ce O", "tags": "101101000001100010010001011001010111111110001101100101011110111010010001211112222122122111112211122211121112211212122121211121121212222212211222111111111111111111111111", "positions_angstrom": [[2.292, 6.717, 10.132], [8.428, 9.501, 7.237], [1.424, 2.438, 9.257], [1.002, 5.284, 13.318], [6.46, 1.243, 5.76], [10.361, 5.551, 10.291], [7.334, 5.438, 5.477], [0.918, 10.482, 6.274], [5.293, 10.36, 8.005], [8.407, 6.592, 5.936], [3.147, 2.494, 5.843], [0.75, 4.401, 20.02], [5.872, 8.786, 10.354], [2.041, 4.934, 5.814], [6.105, 4.55, 7.727], [6.341, 0.931, 7.353], [5.275, 10.163, 9.622], [0.314, 2.493, 8.087], [7.405, 8.448, 7.932], [1.908, 9.671, 10.058], [0.814, 1.424, 6.997], [8.409, 8.034, 5.105], [5.873, 8.886, 7.544], [4.618, 5.312, 9.822], [0.693, 5.272, 6.681], [5.141, 9.803, 12.833], [7.23, 1.217, 15.665], [3.574, 0.929, 5.888], [9.287, 2.164, 8.48], [5.251, 2.876, 9.737], [3.861, 0.274, 7.364], [2.187, 1.248, 11.558], [2.281, 0.068, 5.376], [0.595, 9.434, 9.105], [5.373, 7.621, 15.132], [2.398, 4.59, 12.756], [3.483, 5.689, 12.16], [0.828, 6.547, 9.453], [0.191, 8.619, 13.51], [6.364, 4.905, 13.989], [2.245, 10.13, 11.59], [7.872, 6.982, 7.428], [10.147, 10.115, 5.326], [5.003, 0.852, 5.09], [7.774, 1.444, 10.653], [0.042, 7.965, 9.433], [0.218, 3.897, 7.346], [9.22, 1.409, 9.968], [1.223, 9.581, 12.703], [9.927, 5.966, 5.91], [1.153, 6.205, 7.909], [5.215, 8.985, 14.22], [7.592, 0.254, 5.1], [4.259, 7.703, 16.277], [3.555, 4.084, 7.854], [4.545, 4.131, 16.356], [4.715, 7.666, 10.525], [5.73, 3.39, 13.887], [1.302, 2.407, 10.872], [6.264, 4.364, 6.095], [3.762, 6.357, 10.678], [9.95, 10.48, 9.625], [5.476, 6.273, 14.179], [4.898, 4.13, 8.768], [10.19, 2.188, 11.081], [6.743, 2.852, 5.646], [3.355, 4.049, 6.228], [1.873, 3.784, 11.442], [0.94, 9.397, 7.478], [4.732, 4.597, 5.54], [8.635, 9.6, 5.628], [7.248, 8.37, 9.563], [4.624, 9.646, 22.094], [7.108, 4.677, 15.468], [0.447, 2.649, 18.24], [5.933, 4.358, 19.984], [9.818, 4.362, 18.527], [7.392, 0.9, 23.854], [2.094, 9.645, 21.888], [0.852, 2.647, 23.476], [7.392, 7.903, 23.866], [9.422, 7.914, 16.605], [7.392, 4.396, 23.86], [4.949, 4.401, 23.902], [2.873, 3.051, 15.821], [4.949, 7.895, 23.905], [4.628, 2.649, 22.089], [5.731, 6.09, 18.153], [8.439, 0.907, 20.265], [5.823, 2.692, 18.061], [3.261, 4.354, 20.223], [3.123, 2.738, 18.151], [6.097, 2.647, 23.483], [9.871, 9.646, 22.097], [4.484, 4.456, 18.471], [9.716, 4.888, 16.48], [7.094, 2.648, 19.766], [4.95, 0.899, 23.905], [7.343, 6.156, 21.905], [6.096, 9.646, 23.486], [2.839, 10.04, 17.917], [8.32, 6.142, 18.253], [9.718, 0.996, 18.617], [0.847, 6.147, 23.479], [1.86, 2.665, 19.763], [1.877, 9.696, 19.757], [6.895, 7.746, 15.776], [3.509, 7.897, 22.374], [6.092, 6.148, 23.486], [8.504, 4.438, 20.219], [0.379, 9.597, 18.296], [8.756, 7.899, 22.387], [0.374, 6.227, 18.368], [7.342, 9.648, 21.901], [7.018, 6.115, 19.807], [4.626, 6.149, 22.086], [10.204, 4.401, 23.907], [1.799, 1.282, 15.543], [2.146, 7.9, 23.852], [8.471, 2.673, 18.312], [9.872, 6.151, 22.093], [1.829, 6.182, 19.791], [6.927, 9.662, 19.781], [3.266, 0.906, 20.142], [3.512, 4.398, 22.371], [5.945, 7.864, 19.947], [1.085, 7.799, 14.676], [2.099, 2.65, 21.888], [3.274, 8.064, 20.041], [2.146, 4.394, 23.845], [4.419, 0.919, 18.293], [3.514, 0.897, 22.371], [8.76, 4.399, 22.386], [10.205, 0.899, 23.905], [9.875, 2.651, 22.093], [0.851, 9.645, 23.478], [0.71, 0.913, 20.043], [8.762, 0.898, 22.383], [2.145, 0.895, 23.842], [8.273, 9.734, 18.274], [9.74, 7.892, 18.683], [2.096, 6.154, 21.892], [10.203, 7.895, 23.91], [7.348, 2.653, 21.899], [5.982, 2.725, 15.945], [0.584, 5.87, 15.273], [8.165, 9.884, 15.916], [6.139, 2.43, 11.649], [6.285, 9.159, 11.86], [7.28, 4.925, 12.624], [9.746, 9.605, 14.37], [2.962, 3.601, 13.874], [0.75, 7.952, 20.125], [9.834, 0.578, 16.589], [5.451, 9.605, 18.176], [3.692, 9.654, 12.114], [8.449, 7.882, 20.251], [8.218, 6.247, 16.201], [9.391, 5.767, 12.206], [5.488, 0.881, 12.884], [4.523, 7.762, 18.322], [4.392, 1.475, 16.23], [5.912, 0.938, 19.838], [9.222, 6.198, 14.363], [9.956, 7.747, 12.364], [1.829, 4.683, 16.159], [1.247, 10.028, 16.17], [3.209, 6.132, 18.336]]}, "structure_after_r2SCAN": {"cell_angstrom": [10.5, 10.5, 29.0], "elements": "O O O O Si O O Si Si Si O O Si O O O O Si Si O O O O O Si Si O Si O O O O O Si Si Si O Si Si Si Si O O O O O O Si O O O O O O O O O O Si Si Si O O Si O O Si O O O Si O O O O O Hf O O Hf O O O O Hf O O O O O O O Hf O Hf O Hf O O Hf O O Hf Hf Hf Hf O Hf Hf O O Hf O O Hf O O O O O O Hf Hf O Hf O O O O O Hf Hf Hf O O Hf O Hf O O Hf O O O Sn Sn Ce Ce O O O O O O O O O Sn Ce O Sn O O O O O Ce O", "tags": "101101000001100010010001011001010111111110001101100101011110111010010001211112222122122111112211122211121112211212122121211121121212222212211222111111111111111111111111", "positions_angstrom": [[2.397, 6.819, 10.031], [8.428, 9.501, 7.237], [1.457, 2.507, 9.213], [1.026, 5.518, 13.204], [6.46, 1.243, 5.76], [10.452, 5.611, 10.28], [7.334, 5.438, 5.477], [0.918, 10.482, 6.274], [5.293, 10.36, 8.005], [8.407, 6.592, 5.936], [3.147, 2.494, 5.843], [0.883, 4.839, 19.775], [5.942, 8.861, 10.351], [2.041, 4.934, 5.814], [6.105, 4.55, 7.727], [6.341, 0.931, 7.353], [5.31, 10.197, 9.609], [0.314, 2.493, 8.087], [7.405, 8.448, 7.932], [1.931, 9.8, 10.026], [0.814, 1.424, 6.997], [8.409, 8.034, 5.105], [5.873, 8.886, 7.544], [4.675, 5.308, 9.846], [0.693, 5.272, 6.681], [5.241, 10.078, 12.704], [7.373, 1.679, 15.36], [3.574, 0.929, 5.888], [9.287, 2.164, 8.48], [5.271, 2.867, 9.706], [3.861, 0.274, 7.364], [2.353, 1.453, 11.454], [2.281, 0.068, 5.376], [0.61, 9.487, 9.107], [5.45, 7.994, 14.988], [2.392, 4.77, 12.662], [3.518, 5.842, 12.12], [0.906, 6.608, 9.433], [0.296, 8.916, 13.368], [6.4, 5.3, 13.792], [2.367, 10.34, 11.5], [7.872, 6.982, 7.428], [10.147, 10.115, 5.326], [5.003, 0.852, 5.09], [7.821, 1.586, 10.69], [0.095, 8.007, 9.432], [0.218, 3.897, 7.346], [9.26, 1.449, 9.987], [1.403, 9.899, 12.705], [9.927, 5.966, 5.91], [1.153, 6.205, 7.909], [5.288, 9.392, 14.147], [7.592, 0.254, 5.1], [4.322, 8.077, 16.112], [3.555, 4.084, 7.854], [4.657, 4.52, 16.134], [4.835, 7.704, 10.533], [5.768, 3.778, 13.681], [1.359, 2.547, 10.823], [6.264, 4.364, 6.095], [3.837, 6.436, 10.634], [9.94, 10.5, 9.638], [5.537, 6.68, 13.983], [4.898, 4.13, 8.768], [10.27, 2.225, 11.062], [6.743, 2.852, 5.646], [3.355, 4.049, 6.228], [1.88, 3.96, 11.348], [0.94, 9.397, 7.478], [4.732, 4.597, 5.54], [8.635, 9.6, 5.628], [7.304, 8.406, 9.562], [4.781, 10.099, 21.846], [7.19, 5.075, 15.233], [0.599, 3.079, 17.986], [6.078, 4.784, 19.75], [9.957, 4.782, 18.302], [7.55, 1.353, 23.606], [2.252, 10.097, 21.64], [1.01, 3.099, 23.228], [7.55, 8.355, 23.617], [9.518, 8.302, 16.375], [7.55, 4.848, 23.612], [5.107, 4.853, 23.654], [2.96, 3.398, 15.721], [5.106, 8.347, 23.657], [4.785, 3.101, 21.841], [5.887, 6.513, 17.91], [8.592, 1.344, 20.002], [5.972, 3.111, 17.836], [3.398, 4.783, 19.973], [3.272, 3.149, 17.937], [6.255, 3.1, 23.235], [10.028, 10.099, 21.849], [4.633, 4.882, 18.253], [9.779, 5.253, 16.238], [7.25, 3.073, 19.534], [5.108, 1.352, 23.657], [7.501, 6.608, 21.657], [6.254, 10.099, 23.238], [2.972, 10.471, 17.691], [8.465, 6.551, 18.029], [9.863, 1.435, 18.352], [1.005, 6.6, 23.231], [1.996, 3.096, 19.536], [2.006, 10.126, 19.528], [6.97, 8.125, 15.604], [3.667, 8.35, 22.126], [6.249, 6.6, 23.238], [8.651, 4.873, 19.973], [0.515, 10.007, 18.046], [8.914, 8.351, 22.139], [0.531, 6.657, 18.083], [7.5, 10.101, 21.653], [7.162, 6.535, 19.585], [4.784, 6.602, 21.838], [10.362, 4.853, 23.659], [1.913, 1.651, 15.391], [2.303, 8.353, 23.604], [8.616, 3.105, 18.062], [10.03, 6.603, 21.845], [1.966, 6.607, 19.548], [7.081, 10.086, 19.551], [3.405, 1.344, 19.904], [3.67, 4.851, 22.123], [6.088, 8.288, 19.72], [1.171, 8.095, 14.533], [2.257, 3.102, 21.64], [3.416, 8.507, 19.801], [2.303, 4.847, 23.597], [4.564, 1.324, 18.092], [3.672, 1.35, 22.123], [8.918, 4.852, 22.138], [10.363, 1.351, 23.657], [10.032, 3.103, 21.845], [1.008, 10.097, 23.23], [0.842, 1.341, 19.78], [8.92, 1.351, 22.135], [2.303, 1.348, 23.594], [8.4, 10.175, 18.015], [9.88, 8.313, 18.438], [2.254, 6.606, 21.644], [10.361, 8.348, 23.661], [7.505, 3.106, 21.651], [6.096, 3.116, 15.751], [0.676, 6.208, 15.124], [8.262, 10.296, 15.699], [6.252, 2.747, 11.601], [6.388, 9.328, 11.823], [7.296, 5.289, 12.413], [9.786, 9.892, 14.15], [2.988, 3.782, 13.747], [0.887, 8.376, 19.875], [9.971, 0.949, 16.319], [5.6, 10.016, 17.943], [3.827, 9.849, 11.961], [8.592, 8.334, 19.993], [8.291, 6.645, 16.003], [9.418, 6.123, 12.085], [5.574, 1.159, 12.724], [4.672, 8.18, 18.128], [4.535, 1.85, 16.029], [6.063, 1.361, 19.606], [9.273, 6.594, 14.161], [10.168, 8.059, 12.162], [1.949, 5.061, 16.0], [1.391, 10.375, 15.962], [3.362, 6.552, 18.123]]}, "run_times": ["melt and quench of 2 cells with the learned potential PET-MAD, 64 runs (168 atoms): 2,200 to 5,643 s each on 4 vCPUs (AMD EPYC, Intel Xeon).", "r²SCAN relaxation, 127 runs (168 atoms): 482 to 7,716 s each on 16 vCPUs (AMD EPYC, Intel Xeon).", "HSE06 single point, 4 runs (168 atoms): 494 to 1,278 s each on 16 vCPUs (AMD EPYC, Intel Xeon)."]}